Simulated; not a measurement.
{"formula": "Y2RhCu", "space_group": "P4/mmm", "property": "plasma frequency and Fermi velocity", "method": {"name": "r²SCAN", "program": "The DFT code and BoltzTraP2 26.3.1", "known_error": "In our tests on 28 metals, its plasma frequencies missed the measured ones by 13% in the median and were mostly too high, most of all in the magnets Fe and FeSn, at 1.7 and 2.6 times the measured."}, "notes": ["BoltzTraP2 interpolated the bands from 594 irreducible k-points. The sums over the Fermi surface are at 300 K, without spin–orbit coupling. The plasma frequency is Drude's, unscreened. All electrons are taken to have one mean free path λ, which isn't calculated. Correlations that make electrons heavier are left out."], "caution": "The crystal's structure or ground state is in some doubt; see the notes after the results.", "structure": {"cell": {"a": 4.85, "c": 3.455}, "sites": [["Y", "2e", 0, 0.5, 0.5], ["Rh", "1a", 0, 0, 0], ["Cu", "1c", 0.5, 0.5, 0]], "relaxed_in": "r²SCAN", "starting_structure": "a calculated one from the Open Quantum Materials Database"}, "values": {"plasma_frequency_eV": 5.72, "rms_fermi_velocity_1e5_m_per_s": 6.6, "resistivity_times_mean_free_path_1e-16_ohm_m2": 10.0, "lowest_plasma_frequency_eV": 5.71, "highest_plasma_frequency_eV": 5.76, "resistivity_times_mean_free_path_along_best_axis_1e-16_ohm_m2": 9.52, "resistivity_times_mean_free_path_along_worst_axis_1e-16_ohm_m2": 10.3}, "ground_state": {"method": "r²SCAN", "program": "dft", "energy_above_hull_meV_per_atom": 40, "magnetic_order": "none"}, "notes_on_the_results": {"notes": ["The plasma frequency is 5.71 eV in the ab plane and 5.76 along c, with a root mean square of 5.72. On their own k-mesh, these sums have 0.58 states per eV and atom at the Fermi level.", "The resistivity times λ is 10.3 × 10⁻¹⁶ Ω m² in the ab plane and 9.52 along c, with a harmonic mean of 10.0.", "The remaining notes are on the crystal's structure and ground state.", "The crystal lies 40 meV per atom above another structure of this formula, one from OQMD in space group P2_1/m."]}, "run_times": {"this_property": ["r²SCAN single point with band energies, 5 runs (4 atoms, 512 k-points): from 11 s (bands at 100 k-points) to 27 s (bands at 250 k-points) on 4 vCPUs (Intel Xeon), summing to 95 s.", "BoltzTraP2, band interpolation and Boltzmann transport, 3 runs (4 atoms, 5 bands): from 5 s (100 irreducible k-points) to 7 s (594 irreducible k-points) on 4 vCPUs (AMD EPYC), summing to 17 s.", "Together these used 7.5 vCPU-minutes."]}}